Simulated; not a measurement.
{"formula": "CsBe2(HPO4)(PO4)", "space_group": "P-1", "property": "a calculation that gave no result", "of": {"calculation": "Bader's analysis"}, "method": {"name": "Bader's analysis, for the crystal as relaxed in r²SCAN", "program": "dft"}, "notes": ["The remaining notes are on the crystal's structure and ground state.", "The gap in r²SCAN is typically 20 to 30% too narrow, by our tests."], "structure": {"cell": {"a": 4.896, "b": 10.746, "c": 13.047, "alpha": 92.51, "beta": 92.49, "gamma": 91}, "sites": [["Cs", "2i", 0.2337, 0.2445, 0.3292], ["Cs", "2i", 0.2455, 0.7778, 0.1548], ["Be", "2i", 0.1659, 0.4317, 0.0429], ["Be", "2i", 0.2203, 0.9533, 0.8718], ["Be", "2i", 0.2877, 0.3314, 0.6644], ["Be", "2i", 0.316, 0.9351, 0.4626], ["H", "2i", 0.2303, 0.5034, 0.5493], ["H", "2i", 0.3311, 0.7251, 0.845], ["P", "2i", 0.1869, 0.0563, 0.6628], ["P", "2i", 0.2216, 0.6692, 0.457], ["P", "2i", 0.2778, 0.1534, 0.0425], ["P", "2i", 0.326, 0.5209, 0.84], ["O", "2i", 0.0809, 0.3651, 0.568], ["O", "2i", 0.091, 0.0957, 0.1187], ["O", "2i", 0.1106, 0.9733, 0.373], ["O", "2i", 0.1521, 0.517, 0.937], ["O", "2i", 0.1965, 0.288, 0.0218], ["O", "2i", 0.2301, 0.1922, 0.6986], ["O", "2i", 0.2257, 0.4226, 0.7619], ["O", "2i", 0.2591, 0.8014, 0.5029], ["O", "2i", 0.2731, 0.9718, 0.7485], ["O", "2i", 0.2746, 0.0814, 0.939], ["O", "2i", 0.2741, 0.652, 0.7955], ["O", "2i", 0.3112, 0.5884, 0.5501], ["O", "2i", 0.3628, 0.0324, 0.5664], ["O", "2i", 0.3748, 0.4927, 0.1277], ["O", "2i", 0.3972, 0.645, 0.3657], ["O", "2i", 0.4254, 0.8417, 0.9095]], "relaxed_in": "r²SCAN", "starting_structure": "a calculated one from the Materials Project"}, "ground_state": {"method": "r²SCAN", "program": "dft", "energy_above_hull_meV_per_atom": 0, "magnetic_order": "none"}, "notes_on_the_results": {"notes": ["The DFT code has no result, since this run didn't finish."]}, "run_times": {"this_calculation": ["r²SCAN single point with Bader charges, stopped by an error, 3 runs (56 atoms, 64 k-points): 2.2 to 5.4 min each on 16 vCPUs (AMD EPYC), summing to 10 min."]}}